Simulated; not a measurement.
{"formula": "Sc2TeSe2", "space_group": "Immm", "property": "point defect", "of": {"defect": "Br on Se's site"}, "method": {"name": "r²SCAN+rVV10 supercell at one k-point, searched from several starting structures in PBEsol, corrected for its size, and set against HSE06's band edges", "program": "VASP 6.6.1, with our DFT code for the band edges and the permittivity, and pydefect 0.10.1 for the correction"}, "notes": ["Charges from +1 to −1 were calculated, in a supercell of 50 atoms whose images lie 11.4 Å apart. There, at one mean-value k-point, away from Γ, VASP relaxed ten defect structures with PBEsol, and then, with r²SCAN+rVV10, the best at each charge that the defect held. A relaxation stops, often at its first step in the second functional, once it is predicted to gain under 4 meV more in the first or 8 meV in the second, and that gain is counted. One that runs out of steps may have up to 50 meV left. The size correction (after Kumagai and Oba) uses a static permittivity of 17 to 25 by axis.", "Only the nearest neighbours are listed, so longer bonds may be left out.", "The remaining notes are on the crystal's structure and ground state.", "Without spin–orbit coupling, a narrow gap in r²SCAN+rVV10 of a compound of Sb, Te, Hg or Tl can be too wide as well as too narrow.", "With spin–orbit coupling a gap in r²SCAN+rVV10 is usually too narrow, so it needn't be nearer the real one than the gap without."], "caution": "Some of these results are doubtful; see the notes after them.", "structure": {"cell": {"a": 3.96, "b": 5.354, "c": 12.522}, "sites": [["Sc", "4i", 0, 0, 0.1687], ["Te", "2b", 0, 0.5, 0.5], ["Se", "4j", 0.5, 0, 0.3142]], "relaxed_in": "r²SCAN+rVV10", "starting_structure": "a calculated one, made by putting other elements into a structure from the Materials Project or the Crystallography Open Database and relaxing it with the learned potential PET-OMat"}, "values": {"host_band_gap_eV": 1.34, "stable_charges": [1, 0], "transition_levels": [{"charges": "+1/0", "above_valence_band_eV": 1.32, "below_conduction_band_eV": 0.02, "kind": "shallow donor"}], "formation_energy_with_fermi_level_at_valence_band_top_eV": {"+1": -0.64, "0": 0.69}, "formation_energy_with_fermi_level_in_mid_gap_eV": 0.03, "growth_for_these_energies": {"favours_the_defect": "most", "chemical_potentials_from_elements_at_0_K_eV": {"Br": -1.92, "Se": -1.92}, "in_equilibrium_with": ["the phases into which the crystal would decompose, in its place", "solid Sc₂Se₃ from the Materials Project", "solid ScBr₃ (structure by analogy)", "solid Sc₃Se₄ (structure by analogy)"]}}, "ground_state": {"method": "r²SCAN+rVV10", "program": "our DFT code", "energy_above_hull_meV_per_atom": 33, "magnetic_order": "none"}, "notes_on_the_results": {"notes": ["Aligned by the mean electrostatic potential, HSE06's valence-band top lies 0.16 eV below r²SCAN+rVV10's, and its conduction-band bottom 0.26 eV above r²SCAN+rVV10's, whose gap is 0.91 eV with the supercell's settings. These values leave out spin–orbit coupling, which narrows the ground state's gap by 0.15 eV. Unless it is said below, a deep level stays put while those edges move, so its depth changes by that edge's shift.", "The level (+1/0) is shallow: no deeper state of its electron was found by a search that began in PBEsol, and a hydrogen-like model with a calculated band mass of 0.57 free-electron masses binds it by roughly 0.018 eV.", "At a charge of +1, it has 4 Sc at 2.85 Å, where Se had 4 Sc at 2.69 Å.", "These energies put the crystal 33 meV per atom above its competing phases of other formulas, so it is taken as level with them, which narrows the chemical potentials' range or fixes them.", "At a charge of −1 the extra electrons spread widely from each of the search's usual starting structures that settled in PBEsol, whose conduction band lies too low. So four distorted starting structures were relaxed again at a k-point where that band lies 0.24 eV higher. None gave a settled structure with those electrons localised in the gap. A DX centre isn't ruled out.", "Br₂ is taken as no richer than at 1000 K and 1 bar, and all else is at 0 K. With the Fermi level less than 0.64 eV above the valence-band top its energy is below zero, so it would form until it had pushed the Fermi level back."], "on_the_method": {"known_error": "Twenty donors' levels were 0.15 eV from measured ones on average, but the seven deeper than 0.1 eV were 0.4 off and the worst 1.4; formation energies were 0.5 eV off for Schottky and Frenkel pairs, nearly all in halides, and a like calculation of neutral oxygen vacancies was 0.8 eV off."}}, "run_times": {"this_property": ["Our DFT code, r²SCAN single point, 2 runs (5 atoms): 7 s (72 k-points) and 12 s (320 k-points) on 4 vCPUs (AMD EPYC).", "Our DFT code, r²SCAN single point with band energies, 2 runs (5 atoms, 72 k-points): 8 s (bands at 28 k-points) and 10 s (bands at 78 k-points) on 4 vCPUs (AMD EPYC).", "Our DFT code, HSE06 single point with band energies (5 atoms, 135 k-points, bands at 6 k-points): 76 s on 16 vCPUs (AMD EPYC).", "Our DFT code, r²SCAN single point with band energies (5 atoms, 144 k-points, bands at 4 k-points): 7 s on 4 vCPUs (AMD EPYC).", "Our DFT code, r²SCAN DFPT Γ-point phonons, permittivity and Born charges with their ground state (5 atoms, 135 k-points, further k-points of its own for the field's response): 27 s on 16 vCPUs (AMD EPYC).", "pydefect, finite-size charge corrections, 9 runs: 2 to 4 s each on 4 vCPUs (AMD EPYC), summing to 27 s.", "Its runs, timed or not, include those on the perfect crystal, and any on an element, but not those behind its hull of competing phases."]}}